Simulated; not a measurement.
{"formula": "HgSe", "space_group": "F-43m", "property": "lattice thermal conductivity", "of": {"temperature_K": 300}, "method": {"name": "the phonons' Boltzmann equation with three-phonon, four-phonon and isotope scattering but none by electrons, and wave-like tunnelling between branches, on forces from r²SCAN+rVV10", "program": "The DFT code, phono3py 4.13 and FourPhonon 1.3, with our own scripts for the force constants", "known_error": "In our tests near 300 K, some in PBEsol, crystals that were too anharmonic for this method or had imaginary modes came out at 0.3 to 4 times the measured value."}, "notes": ["The supercells' electrons are smeared by 0.2 eV, which weakens any anomaly that comes from the Fermi surface.", "Wavevectors q are in the reciprocal axes of the conventional cell.", "The values leave out spin–orbit coupling.", "The remaining notes are on the crystal's structure and ground state.", "A real form can lie above another if it is made at high pressure or temperature. DFT can also misrank two forms, as r²SCAN puts rutile above anatase, and hcp Co above bcc."], "caution": "Some of these results are doubtful; see the notes after them.", "structure": {"cell": {"a": 6.145}, "sites": [["Hg", "4a", 0, 0, 0], ["Se", "4c", 0.25, 0.25, 0.25]], "relaxed_in": "r²SCAN+rVV10", "starting_structure": "a measured one from the Crystallography Open Database"}, "values": {"conductivity_W_per_m_K": null}, "ground_state": {"method": "r²SCAN+rVV10", "program": "dft", "energy_above_hull_meV_per_atom": 24, "magnetic_order": "none"}, "notes_on_the_results": {"notes": ["The conductivity isn't settled, since at 300 K the calculated widths of its phonons are on average 24.9% of their frequencies, counting none as over 100%, and we trust this perturbation theory only up to 8%. Without four-phonon scattering, whose calculated rates are unsure once they are so high, the mean width would be 8.1%. The fitted force constants give no imaginary phonon.", "The solution itself came to 0.40 W/(m K), as a mean over directions. That and the figures below may be far off, and count as no values. In our tests, crystals that were too anharmonic mostly came out at 0.4 to 0.9 times their measured conductivities, but CuI at 4 times. The force constants were fitted to the forces in 76 randomly displaced supercells, without the long-range forces of Born charges, which need a gap.", "In r²SCAN+rVV10 the crystal has no gap, or one of under 0.1 eV. Heat that electrons carry, which is most of a good metal's, is left out, and so is their scattering of phonons. In our test, InAs, InSb and black phosphorus, whose calculated gaps are under 0.1 eV, came within 13% of their measured conductivities. Cu, TiC and θ-TaN came within 15% of the lattice's part in published calculations that have that scattering, but W was 4 times as high. Al was about 2 to 3.5 times as high as published even without it. TiN, HfN, TaC and NbC, which were checked for their high values, were 4 to 9 times as high as published lattice parts.", "The heat capacity is 1.39 MJ/(m³ K). In displacements as large as classical thermal motion's, the cubic forces are 29% of the harmonic ones. The strongest bonds set that figure, which says little of a loosely held atom. Over all the modes, most of which carry little heat, the phonons' widths are on average 24.9% of their frequencies, and would be 8.1% without four-phonon scattering. Four-phonon collisions make 58% of the scattering of those that carry the heat.", "Half of the heat is carried by phonons below 56 cm⁻¹, and nine tenths below 88, in a spectrum that reaches 180 and whose widest gap runs from 96 to 124. Half is carried by free paths of over 2.8 nm, in modes that hold 3.4% of the heat capacity. Half is carried by phonons that are faster than 1.2 km/s, and half by those that live longer than 1.8 ps. These medians follow whichever modes still carry the heat, so more scattering can raise them.", "By frequency, in steps of 20 cm⁻¹ from zero, the shares of the heat are 30, 9, 15, 25, 14, 0, 1 and 4%, with 2% above 160. By branch, counted from the lowest at each wavevector, they are 17, 18, 59, 2, 3 and 2%.", "These are the 8 modes with the largest shares of the heat on this mesh of 9,261 wavevectors, each with its number of equivalent wavevectors, its frequency, speed and lifetime, and their joint share: branch 1 at q = (1/21, 1/21, 1/21), ×8, 5 cm⁻¹, 1.0 km/s, 54 ps, 2.4%; branch 2 at q = (1/21, 1/21, 1/21), ×8, 5 cm⁻¹, 1.0 km/s, 54 ps, 2.4%; branch 1 at q = (1/7, 1/21, 1/21), ×24, 10 cm⁻¹, 1.4 km/s, 12 ps, 2.2%; branch 2 at q = (1/7, 1/21, 1/21), ×24, 11 cm⁻¹, 1.2 km/s, 12 ps, 1.5%; branch 1 at q = (4/21, 2/21, 0), ×24, 12 cm⁻¹, 1.4 km/s, 9.5 ps, 1.4%; branch 2 at q = (2/21, 2/21, 0), ×12, 11 cm⁻¹, 1.4 km/s, 13 ps, 1.2%; branch 3 at q = (5/21, 1/7, 1/21), ×48, 43 cm⁻¹, 2.4 km/s, 1.3 ps, 1.2%; branch 1 at q = (2/21, 0, 0), ×6, 8 cm⁻¹, 1.4 km/s, 20 ps, 1.1%. The modes nearest Γ also stand for the longer waves that the mesh misses, so their shares, and those of the lowest frequencies, depend on the mesh. The four-phonon rates are sampled at random, so the lifetime and share of a mode that is scattered mostly that way can be far off.", "It would be the same with one isotope of each element, and the same by relaxation times, which treat every collision as resisting the flow. Tunnelling between modes gives 33% of it, or 0.13 W/(m K), which is left out of the shares of the heat above. Tunnelling isn't calculated again for any figure in grains, with one isotope or without four-phonon scattering. Our own correction for the longest sound waves, which phono3py's mesh samples poorly, gives 3% of the conductivity. In grains of 100 nm, whose walls scatter every phonon, it is 0.39 W/(m K), or 98% as much. No value is given without four-phonon scattering, since it came out over three times as high or unphysical, as can happen where a mode has almost no three-phonon decay on the mesh.", "At 300 K its phonons are strongly damped. Heat then also shifts their frequencies, which is left out, and can change the value by a third or more.", "In its harmonic spectrum, by frozen waves, a mode at Γ or on the zone's boundary is too soft, beside the calculation's noise, to be sure of its frequency or that it's real.", "The remaining notes are on the crystal's structure and ground state.", "The crystal lies 24 meV per atom above another structure of this formula, one from the Materials Project in space group P3_221.", "The ground state's bands, in r²SCAN+rVV10, touch or overlap only slightly, and that functional can close a real gap."]}, "run_times": {"this_property": ["Drawing of randomly displaced supercells: 1 s on 4 vCPUs (AMD EPYC).", "r²SCAN+rVV10 single point, 80 runs: from 10 s (16 atoms, 36 k-points) to 70 s (30 atoms, 4×4×4 k-mesh) on 16 vCPUs, summing to 36 min.", "phono3py and FourPhonon, phonon Boltzmann transport with three-phonon scattering and randomly sampled four-phonon processes, after a fit of force constants to given forces (2 atoms, 9,261 three-phonon q-points): 4.3 min on 16 vCPUs (AMD EPYC).", "Together these used 11 vCPU-hours."]}}